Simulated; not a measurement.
{"formula": "LiTiP2O7", "space_group": "P2_1", "property": "dielectric response", "method": {"name": "r²SCAN+U (U = 1.4 eV on Ti) finite displacements for the vibrations and the Born charges, by forces and Berry phases, and HSE06 perturbation theory for the electronic permittivity, at 0 K, in its magnetic order", "program": "dft", "known_error": "In our tests of this method on magnetic insulators in which HSE06 gave a value, most of them with a U, the electronic permittivity was typically 5% from the measured one (12 crystals, whose mean errors reached 10%), and the static one typically 7% (15, many measured at room temperature, whose mean errors reached 21%)."}, "notes": ["Perturbation theory here doesn't take r²SCAN with spin, so the electronic permittivity is HSE06's, on the same structure.", "The indices and the reflectance, at normal incidence, hold well below the gap and above the vibrations, and the polarisability is by Clausius and Mossotti's relation. A single permittivity is a mean over directions, and the single index and the reflectance follow from the mean electronic permittivity. The principal indices are listed lowest first, and the birefringence is their spread.", "Tensors have x along a and y in the plane of a and b, and a Born tensor is that of the atom at its site's listed position, with a row for each direction of the field. An element's sites are numbered in the structure's order.", "The listed frequencies are harmonic, at Γ and transverse, with each degenerate set given once. Stability away from Γ wasn't calculated.", "The static permittivity is for a cell that keeps its shape, so it leaves out any part from a piezoelectric strain.", "The remaining notes are on the crystal's structure and ground state.", "r²SCAN+U can choose the wrong magnetic order, or give one to a crystal that really has none.", "A U can give moments to a compound with one d electron that really has none, as it does the metal SrVO₃, and VO₂, whose ions really pair."], "caution": "The crystal's structure or ground state is in some doubt; see the notes after the results.", "values": {"static_permittivity": 6.79, "electronic_permittivity": 2.69, "ionic_permittivity": 4.1, "refractive_index": 1.64, "principal_refractive_indices": [1.616, 1.64, 1.662], "birefringence": 0.046, "reflectance_below_the_gap": 0.059, "electronic_polarisability_Å3_per_formula_unit": 11.5, "static_permittivity_tensor": [[7.13, 0, -0.18], [0, 6.72, 0], [-0.18, 0, 6.52]], "electronic_permittivity_tensor": [[2.75, 0, -0.04], [0, 2.69, 0], [-0.04, 0, 2.62]], "born_charges_e": [{"site": "Li", "mean": 1.11, "tensor": [[1.02, 0.02, 0.02], [-0.04, 1.14, 0.11], [0, 0.13, 1.18]]}, {"site": "Ti", "mean": 3.85, "tensor": [[4.15, -0.69, -0.31], [0.24, 4.04, 0.27], [-0.31, 0.1, 3.36]]}, {"site": "P1", "mean": 3.91, "tensor": [[4.12, -0.11, -0.3], [0.45, 3.58, -0.75], [0.05, -0.27, 4.04]]}, {"site": "P2", "mean": 3.75, "tensor": [[4.0, -0.04, 0.03], [0.38, 3.66, -0.8], [-0.17, -0.71, 3.58]]}, {"site": "O1", "mean": -1.95, "tensor": [[-2.85, 1.04, 0.83], [0.91, -1.67, -0.57], [0.58, -0.44, -1.33]]}, {"site": "O2", "mean": -1.84, "tensor": [[-1.13, -0.14, 0.29], [-0.25, -1.95, 1.07], [0.23, 1.05, -2.45]]}, {"site": "O3", "mean": -1.74, "tensor": [[-1.98, 0.61, -0.48], [0.66, -1.83, 0.38], [-0.53, 0.44, -1.4]]}, {"site": "O4", "mean": -1.75, "tensor": [[-1.57, -0.63, 0.14], [-0.7, -2.29, 0.48], [0.18, 0.57, -1.38]]}, {"site": "O5", "mean": -1.86, "tensor": [[-2.36, 0.41, 0.83], [0.56, -1.64, -0.56], [0.95, -0.47, -1.59]]}, {"site": "O6", "mean": -1.75, "tensor": [[-1.26, -0.22, -0.62], [-0.26, -1.36, -0.61], [-0.59, -0.56, -2.64]]}, {"site": "O7", "mean": -1.72, "tensor": [[-2.12, 0.82, -0.44], [0.67, -1.66, 0.39], [-0.38, 0.28, -1.38]]}], "infrared_active_frequencies_cm-1": [95, 101, 129, 154, 154, 156, 175, 176, 194, 202, 206, 213, 222, 239, 257, 263, 275, 287, 302, 313, 319, 324, 338, 340, 354, 376, 379, 383, 395, 413, 423, 428, 448, 462, 477, 502, 503, 531, 534, 543, 554, 568, 575, 585, 605, 612, 627, 754, 777, 935, 935, 1024, 1027, 1063, 1073, 1079, 1082, 1084, 1084, 1091, 1112, 1118, 1218], "permittivity_that_each_adds": [0.08, 0.04, 0.02, 0.0, 0.03, 0.03, 0.01, 0.0, 0.0, 0.07, 0.07, 0.07, 0.0, 0.1, 0.39, 0.02, 0.0, 0.02, 0.08, 0.04, 0.02, 0.26, 0.03, 0.22, 0.76, 0.14, 0.08, 0.21, 0.01, 0.06, 0.02, 0.02, 0.01, 0.08, 0.0, 0.01, 0.01, 0.07, 0.0, 0.04, 0.0, 0.0, 0.13, 0.03, 0.08, 0.0, 0.0, 0.03, 0.0, 0.01, 0.16, 0.0, 0.0, 0.04, 0.06, 0.15, 0.04, 0.05, 0.05, 0.0, 0.06, 0.05, 0.01], "other_optical_frequencies_cm-1": [], "highest_polar_longitudinal_frequency_cm-1": 1249}, "structure": {"cell": {"a": 4.912, "b": 8.226, "c": 7.006, "beta": 108.48}, "sites": [["Li", "2a", 0.1714, 0, 0.1648], ["Ti", "2a", 0.2077, 0.3575, 0.2272], ["P", "2a", 0.2183, 0.068, 0.5818], ["P", "2a", 0.4062, 0.6785, 0.0295], ["O", "2a", 0.039, 0.5259, 0.3524], ["O", "2a", 0.1328, 0.1548, 0.3806], ["O", "2a", 0.1995, 0.8211, 0.9898], ["O", "2a", 0.2493, 0.5166, 0.0093], ["O", "2a", 0.3893, 0.182, 0.0946], ["O", "2a", 0.404, 0.2003, 0.7395], ["O", "2a", 0.4012, 0.9201, 0.5808]], "relaxed_in": "r²SCAN+U (U = 1.4 eV on Ti)", "starting_structure": "a calculated one from the Materials Project"}, "ground_state": {"method": "r²SCAN+U", "program": "dft", "energy_above_hull_meV_per_atom": 0, "magnetic_order": "ferromagnetic", "kind_of_order_is_decided_in_this_method": false}, "notes_on_the_results": {"notes": ["Of the 4.10 that the ions add to the mean permittivity, 0.76 comes from the vibration at 354 cm⁻¹ (kinetic energy 52% O, 25% Ti and 19% Li) and 0.39 from that at 257 cm⁻¹ (33% Ti, 32% O and 32% Li). The lowest vibration that adds 0.1 or more is at 239 cm⁻¹ (76% O and 18% Ti), and adds 0.10. The polar vibrations' mean frequency, weighted by what each adds and taken over inverse squares, is 320 cm⁻¹. That leaves out those under 101 cm⁻¹, which together add only 0.08.", "The lowest optical vibration's kinetic energy is 61% O and 31% P, and the highest one's 59% O and 41% P.", "For comparison, the crystal was relaxed again and calculated wholly in PBEsol, with a U of 4 eV on Ti. Its volume there is 1.1% larger. Its gap on the k-mesh is then 3.15 eV. That gives a mean electronic permittivity of 2.88 and a static one of 6.98, with the lowest vibration at 93 cm⁻¹. That relaxation, and any run in PBEsol with phonons or Berry phases, count in this record's times, but not in its values.", "The remaining notes are on the crystal's structure and ground state.", "The magnetic order is undecided, since the lowest states are too close to rank with confidence.", "The gap depends on the order: in r²SCAN+U and on the same k-points, another state, with opposed spins and no net moment, has a gap that is 0.12 eV wider."]}, "run_times": {"this_property": ["r²SCAN+U finite-difference Γ-point phonons with their ground state (22 atoms, 60 k-points, spin-polarised): 53 min on 16 vCPUs (AMD EPYC).", "r²SCAN+U single point with Berry-phase polarisation, 67 runs (22 atoms, 96 k-points, spin-polarised): 18 to 42 s each on 16 vCPUs (AMD EPYC), summing to 33 min.", "HSE06 single point (22 atoms, 20 k-points, spin-polarised): 4.5 min on 16 vCPUs (AMD EPYC).", "HSE06 DFPT permittivity and Born charges with their ground state (22 atoms, 20 k-points, further k-points of its own for the field's response, spin-polarised): 3.9 min on 32 vCPUs (AMD EPYC).", "PBEsol+U single point, 4 runs (22 atoms, spin-polarised): from 13 s (20 k-points, light settings) to 27 s (40 k-points) on 4 vCPUs (AMD EPYC), summing to 80 s.", "PBEsol+U single point (22 atoms, 144 k-points, spin-polarised): 22 s on 16 vCPUs (AMD EPYC).", "PBEsol+U search for the lowest filling of the orbitals, 2 runs (22 atoms, 12 k-points, spin-polarised, light settings): 19 to 73 s each on 4 vCPUs (AMD EPYC).", "PBEsol+U relaxation (22 atoms, 40 k-points, spin-polarised, 6 steps): 19 s on 16 vCPUs (AMD EPYC).", "PBEsol+U single point with band energies, 2 runs (22 atoms, 144 k-points, spin-polarised): 26 s (bands at 21 k-points) and 39 s (bands at 86 k-points) on 16 vCPUs (AMD EPYC).", "PBEsol+U DFPT Γ-point phonons, permittivity and Born charges with their ground state (22 atoms, 40 k-points, spin-polarised): 21 min on 16 vCPUs (AMD EPYC).", "Together these used 32 vCPU-hours."]}}